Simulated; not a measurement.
{"material": "amorphous Al₀.₇Ga₀.₃O₁.₅ on Ge", "family": "amorphous insulators on silicon, germanium and other cubic channels", "design": {"channel": "Ge", "host": "Al", "guest": "Ga", "share": 0.3, "nitrogen": 0}, "what": "one periodic stack of amorphous Al₀.₇Ga₀.₃O₁.₅ and Ge(001), with two interfaces", "formula": "Al42Ga18Ge88O106", "method": "A stack is periodic, with two abrupt interfaces on Ge(001), and has no native oxide, interlayer, hydrogen or fixed charge. The insulator has just enough extra anions to take the electrons of the faces' cut bonds. The insulator was melted and quenched between the faces by the learned potential PET-MAD, with every mass set to 25 u, under restraints that keep the channel whole, its back bonds free of anions, the anions apart and the film unpolarised. Then r²SCAN relaxed it for up to about eight steps at one k-point, with the channel's inner planes held, and lined up the two sides by the potentials at their atoms. The insulator's edges are medians over 6 cells of the glass alone, which PET-MAD quenched and r²SCAN relaxed. They are from PBE0 with 1/ε∞ of exact exchange, in one snapshot of PET-MAD's zero-point and 300 K vibrations. The channel's edges are HSE06's at r²SCAN's lattice, with the valence edge raised as spin–orbit coupling raises r²SCAN's. The code is our DFT code, but for the channel's lattice and spin–orbit shift and the glass's ε∞, which are VASP's.", "check_against_measurements": {"summary": "This method failed its check, against internal photoemission from one group on 12 channels and photoemission from seven groups on silicon. Between channels, a change in the insulator's conduction edge over the channel's valence edge was 0.68 eV off (root mean square), where 0.5 was allowed and predicting no change gives 0.70. A change of insulator was 0.69 eV off for electrons, against 0.64, and 0.87 for holes, against 0.92. Without silica, both were about twice as far off as predicting no change. Against internal photoemission, the conduction edges of insulators other than silica lay 0.5 eV too low on silicon, on average, and 0.5 eV too high on germanium. Barriers for holes were 0.7 eV too high on average, and Al₂O₃'s and HfO₂'s on silicon 0.9 to 2.3 eV too high. Nine of the alloy channels weren't compared, SiGe among them. The channel's gap, which the barrier for electrons subtracts, is unchecked, as are the density, the permittivity and the bonds.", "properties": {}}, "caveats": ["The potential feels no long-range field, and it sets where the ions near the interface end up, and so the interface's dipole. Melting eight pairs again in r²SCAN moved their mean barriers by up to 0.7 eV, and the standard errors leave that out.", "A stack has a gap if r²SCAN gives it over 0.3 eV at its one k-point. The others are averaged in, and the mean is unsound if they are the majority.", "By our own rule, a cell is partly crystallised if its cations' strongest Bragg peak is over half a perfect crystal's. Glassy ones have 0.15 to 0.4 of it, and some lie between.", "The hybrid's gaps of these glasses can miss those of real films by about 2 eV either way. Silica's is 9.9 eV against a measured 8.9 (Afanas'ev and Stesmans, 2000)."], "against_photoemission": "This very pair wasn't compared. In the check's Al₂O₃ on Ge, the insulator's conduction edge over the channel's valence edge is 0.58 eV above one group's measured value, and the barrier for holes is 0.48 eV above what follows from that group's gap of the insulator. This design may miss by another amount.", "this_stack": {"electron_barrier_ev": 1.582, "hole_barrier_ev": 4.011, "r2scan_gap_at_one_k_point_ev": 0.631}, "mean_of_all_stacks": {"electron_barrier_ev": 1.728, "hole_barrier_ev": 3.863, "percent_with_a_gap": 100.0}, "partly_crystallised": false, "strongest_bragg_peak_of_the_cations": 0.208, "mean_atom_of_the_channel_faces": {"bonds_to_insulator_anions": 2.0, "bonds_to_insulator_cations": 0.0, "bonds_along_the_face": 0.0, "share_with_under_four_bonds": 0.062}, "largest_force_left_ev_angstrom": 0.049, "quench_ps": 14.1, "structure_from_learned_potential": {"lattice_angstrom": [[11.361, 0.0, 0.0], [0.0, 11.361, 0.0], [0.0, 0.0, 31.303]], "sites_fractional": [["Ge", 0.0198, 0.0227, 0.4583], ["Ge", 0.2755, 0.2634, 0.4509], ["Ge", 0.9922, 0.4953, 0.4721], ["Ge", 0.2734, 0.7745, 0.4477], ["Ge", 0.4723, 0.9855, 0.4516], ["Ge", 0.7676, 0.2818, 0.4646], ["Ge", 0.4905, 0.4804, 0.4553], ["Ge", 0.7726, 0.7659, 0.4513], ["Ge", 0.1186, 0.3814, 0.415], ["Ge", 0.3756, 0.1241, 0.4037], ["Ge", 0.1261, 0.8863, 0.4073], ["Ge", 0.3824, 0.6248, 0.4083], ["Ge", 0.6342, 0.3779, 0.4101], ["Ge", 0.8687, 0.127, 0.4153], ["Ge", 0.6242, 0.8756, 0.4101], ["Ge", 0.8906, 0.6234, 0.4104], ["Ge", 0.9987, 0.2507, 0.3672], ["Ge", 0.2497, 0.0026, 0.3608], ["Ge", 0.0029, 0.7535, 0.3638], ["Ge", 0.2478, 0.4987, 0.3657], ["Ge", 0.5068, 0.2536, 0.3637], ["Ge", 0.7479, 0.0034, 0.3657], ["Ge", 0.5043, 0.7509, 0.3634], ["Ge", 0.7563, 0.5056, 0.3647], ["Ge", 0.125, 0.125, 0.3176], ["Ge", 0.375, 0.375, 0.3176], ["Ge", 0.125, 0.625, 0.3176], ["Ge", 0.375, 0.875, 0.3176], ["Ge", 0.625, 0.125, 0.3176], ["Ge", 0.875, 0.375, 0.3176], ["Ge", 0.625, 0.625, 0.3176], ["Ge", 0.875, 0.875, 0.3176], ["Ge", 0.0, 0.0, 0.2722], ["Ge", 0.25, 0.25, 0.2722], ["Ge", 0.0, 0.5, 0.2722], ["Ge", 0.25, 0.75, 0.2722], ["Ge", 0.5, 0.0, 0.2722], ["Ge", 0.75, 0.25, 0.2722], ["Ge", 0.5, 0.5, 0.2722], ["Ge", 0.75, 0.75, 0.2722], ["Ge", 0.125, 0.375, 0.2268], ["Ge", 0.375, 0.125, 0.2268], ["Ge", 0.125, 0.875, 0.2268], ["Ge", 0.375, 0.625, 0.2268], ["Ge", 0.625, 0.375, 0.2268], ["Ge", 0.875, 0.125, 0.2268], ["Ge", 0.625, 0.875, 0.2268], ["Ge", 0.875, 0.625, 0.2268], ["Ge", 0.0, 0.25, 0.1815], ["Ge", 0.25, 0.0, 0.1815], ["Ge", 0.0, 0.75, 0.1815], ["Ge", 0.25, 0.5, 0.1815], ["Ge", 0.5, 0.25, 0.1815], ["Ge", 0.75, 0.0, 0.1815], ["Ge", 0.5, 0.75, 0.1815], ["Ge", 0.75, 0.5, 0.1815], ["Ge", 0.125, 0.125, 0.1361], ["Ge", 0.375, 0.375, 0.1361], ["Ge", 0.125, 0.625, 0.1361], ["Ge", 0.375, 0.875, 0.1361], ["Ge", 0.625, 0.125, 0.1361], ["Ge", 0.875, 0.375, 0.1361], ["Ge", 0.625, 0.625, 0.1361], ["Ge", 0.875, 0.875, 0.1361], ["Ge", 0.9993, 0.0081, 0.0903], ["Ge", 0.2572, 0.2417, 0.0897], ["Ge", 0.0031, 0.5002, 0.0899], ["Ge", 0.2506, 0.7493, 0.0913], ["Ge", 0.5003, 0.0068, 0.0899], ["Ge", 0.7457, 0.2544, 0.0886], ["Ge", 0.5026, 0.5026, 0.089], ["Ge", 0.7549, 0.745, 0.0921], ["Ge", 0.1287, 0.3664, 0.0489], ["Ge", 0.3909, 0.1353, 0.0385], ["Ge", 0.1428, 0.8925, 0.0486], ["Ge", 0.3774, 0.6299, 0.0455], ["Ge", 0.6304, 0.3863, 0.0396], ["Ge", 0.8728, 0.1326, 0.0442], ["Ge", 0.633, 0.8767, 0.0524], ["Ge", 0.8862, 0.6362, 0.0443], ["Ge", 0.9903, 0.2687, 0.0006], ["Ge", 0.2971, 0.9724, 0.9986], ["Ge", 0.9906, 0.7999, 0.0069], ["Ge", 0.2602, 0.4841, 0.0067], ["Ge", 0.4848, 0.2966, 0.9892], ["Ge", 0.757, 0.9883, 0.0045], ["Ge", 0.5058, 0.7675, 0.0061], ["Ge", 0.7868, 0.4934, 0.9963], ["Al", 0.1537, 0.4523, 0.5728], ["O", 0.1387, 0.8446, 0.7262], ["Al", 0.6993, 0.6843, 0.9273], ["O", 0.9506, 0.7176, 0.6443], ["O", 0.2196, 0.9686, 0.6398], ["O", 0.8958, 0.5402, 0.8444], ["O", 0.1089, 0.0899, 0.7116], ["O", 0.0775, 0.6094, 0.7644], ["Al", 0.9953, 0.1937, 0.7026], ["Ga", 0.1038, 0.948, 0.6801], ["Ga", 0.2514, 0.3214, 0.7067], ["Al", 0.7446, 0.5391, 0.6122], ["Al", 0.323, 0.6085, 0.6714], ["Al", 0.4955, 0.1335, 0.8509], ["Al", 0.0562, 0.6027, 0.8373], ["O", 0.5163, 0.2808, 0.8348], ["O", 0.7686, 0.8688, 0.8286], ["Al", 0.583, 0.0255, 0.9182], ["Al", 0.58, 0.6902, 0.6756], ["Al", 0.4456, 0.6735, 0.8864], ["O", 0.9473, 0.4046, 0.7753], ["O", 0.6951, 0.227, 0.6055], ["Ga", 0.3523, 0.3527, 0.6278], ["O", 0.5327, 0.288, 0.9357], ["O", 0.959, 0.899, 0.5791], ["O", 0.6742, 0.4358, 0.7837], ["O", 0.4842, 0.2722, 0.6453], ["O", 0.8783, 0.8959, 0.985], ["Al", 0.7657, 0.2104, 0.8771], ["O", 0.7873, 0.5793, 0.7414], ["O", 0.6083, 0.6729, 0.8822], ["O", 0.3634, 0.796, 0.6724], ["Al", 0.2453, 0.109, 0.6156], ["Al", 0.893, 0.8647, 0.6281], ["O", 0.6589, 0.3501, 0.6936], ["Ga", 0.7581, 0.8363, 0.77], ["O", 0.1416, 0.0999, 0.5708], ["O", 0.0769, 0.1614, 0.4755], ["O", 0.8207, 0.422, 0.6355], ["O", 0.547, 0.0638, 0.6656], ["O", 0.8398, 0.0876, 0.5328], ["Al", 0.3303, 0.4658, 0.8395], ["O", 0.8694, 0.0902, 0.8878], ["Ga", 0.5372, 0.2269, 0.6998], ["O", 0.9916, 0.8926, 0.8852], ["Al", 0.364, 0.9061, 0.8213], ["Ga", 0.9476, 0.2566, 0.8005], ["Ga", 0.8705, 0.6501, 0.6945], ["Ga", 0.4161, 0.1537, 0.5328], ["Al", 0.6226, 0.8929, 0.5875], ["O", 0.0443, 0.2052, 0.9547], ["O", 0.0633, 0.7514, 0.8203], ["O", 0.318, 0.4475, 0.6757], ["Al", 0.225, 0.7036, 0.5431], ["Ga", 0.4845, 0.6736, 0.7735], ["Al", 0.0886, 0.8927, 0.842], ["O", 0.2438, 0.2353, 0.6488], ["O", 0.7002, 0.2813, 0.5183], ["Al", 0.9929, 0.1953, 0.9022], ["O", 0.436, 0.5084, 0.8791], ["Ga", 0.1202, 0.0553, 0.7689], ["Al", 0.2628, 0.0298, 0.8989], ["Al", 0.2427, 0.5667, 0.7712], ["O", 0.4671, 0.0357, 0.8085], ["O", 0.5051, 0.2662, 0.56], ["O", 0.7875, 0.2321, 0.8201], ["O", 0.1974, 0.5435, 0.8296], ["O", 0.392, 0.3615, 0.4632], ["O", 0.5998, 0.7001, 0.9689], ["O", 0.902, 0.1744, 0.7486], ["Al", 0.0544, 0.461, 0.7384], ["Al", 0.7204, 0.1518, 0.5558], ["Ga", 0.3012, 0.8199, 0.7264], ["O", 0.6246, 0.196, 0.7577], ["Ga", 0.825, 0.5026, 0.7914], ["O", 0.7431, 0.1349, 0.6846], ["Al", 0.7275, 0.7085, 0.5447], ["O", 0.0769, 0.3289, 0.7031], ["Ga", 0.6592, 0.4862, 0.725], ["Al", 0.1293, 0.2034, 0.5265], ["Al", 0.3884, 0.0782, 0.7578], ["O", 0.5376, 0.4934, 0.5084], ["O", 0.096, 0.344, 0.541], ["O", 0.2105, 0.695, 0.489], ["O", 0.2055, 0.8452, 0.5672], ["O", 0.3812, 0.1094, 0.5893], ["O", 0.6883, 0.3839, 0.8697], ["O", 0.8713, 0.3935, 0.4718], ["O", 0.9035, 0.3953, 0.9881], ["O", 0.4169, 0.8786, 0.9809], ["O", 0.119, 0.6082, 0.5644], ["O", 0.6538, 0.9044, 0.8947], ["Al", 0.1802, 0.6531, 0.9319], ["O", 0.3056, 0.4363, 0.5828], ["Al", 0.6474, 0.2942, 0.8026], ["O", 0.9732, 0.5208, 0.6941], ["O", 0.018, 0.2915, 0.8559], ["O", 0.3866, 0.2199, 0.7311], ["O", 0.1717, 0.5375, 0.9664], ["O", 0.6082, 0.4861, 0.5871], ["O", 0.9525, 0.9554, 0.6671], ["O", 0.72, 0.6259, 0.6621], ["Al", 0.6881, 0.9797, 0.6789], ["O", 0.7403, 0.9058, 0.6319], ["O", 0.2789, 0.2, 0.5055], ["O", 0.3664, 0.3946, 0.9807], ["O", 0.8186, 0.6167, 0.5736], ["O", 0.8594, 0.2985, 0.91], ["Al", 0.7641, 0.2746, 0.6525], ["O", 0.0334, 0.9543, 0.5093], ["O", 0.152, 0.1289, 0.881], ["O", 0.5483, 0.6079, 0.7239], ["O", 0.4595, 0.8086, 0.8536], ["O", 0.425, 0.0597, 0.8956], ["O", 0.3936, 0.551, 0.7958], ["O", 0.5088, 0.0723, 0.4956], ["O", 0.3176, 0.692, 0.915], ["O", 0.3682, 0.8812, 0.4725], ["O", 0.2908, 0.3215, 0.8475], ["Ga", 0.8259, 0.4489, 0.8918], ["O", 0.2278, 0.9998, 0.9509], ["Al", 0.9763, 0.759, 0.9124], ["O", 0.7705, 0.542, 0.9391], ["O", 0.0275, 0.9465, 0.7938], ["O", 0.3609, 0.6903, 0.5697], ["Ga", 0.4927, 0.611, 0.5857], ["Al", 0.5354, 0.159, 0.6086], ["Al", 0.0957, 0.9513, 0.5608], ["O", 0.922, 0.2486, 0.6581], ["O", 0.2954, 0.6467, 0.7263], ["O", 0.8254, 0.763, 0.913], ["O", 0.6326, 0.1296, 0.8793], ["O", 0.1067, 0.2031, 0.7914], ["O", 0.6568, 0.0461, 0.9665], ["Ga", 0.317, 0.8153, 0.6126], ["Al", 0.8692, 0.9375, 0.5291], ["O", 0.2386, 0.916, 0.8589], ["O", 0.7314, 0.97, 0.7376], ["O", 0.0629, 0.6405, 0.8931], ["O", 0.7438, 0.863, 0.5491], ["O", 0.3719, 0.7983, 0.7793], ["Al", 0.6218, 0.8066, 0.8482], ["O", 0.2075, 0.6748, 0.6404], ["O", 0.3883, 0.9709, 0.718], ["Al", 0.4631, 0.9241, 0.6702], ["O", 0.4698, 0.8925, 0.6133], ["Al", 0.0369, 0.7752, 0.7638], ["O", 0.0677, 0.4696, 0.6208], ["Al", 0.1636, 0.244, 0.8425], ["Al", 0.7569, 0.1243, 0.7404], ["Ga", 0.534, 0.3793, 0.887], ["O", 0.591, 0.8411, 0.6887], ["Al", 0.5912, 0.3842, 0.5431], ["O", 0.8574, 0.88, 0.4742], ["Al", 0.9699, 0.4012, 0.6552], ["O", 0.2068, 0.4244, 0.7531], ["O", 0.8916, 0.773, 0.7412], ["Ga", 0.825, 0.9308, 0.8803], ["O", 0.6216, 0.7515, 0.7921], ["O", 0.61, 0.0488, 0.5745], ["Al", 0.0706, 0.6296, 0.62], ["O", 0.0668, 0.7573, 0.9585], ["O", 0.6027, 0.7288, 0.5789], ["O", 0.4692, 0.6155, 0.6453], ["O", 0.2681, 0.0193, 0.7863], ["O", 0.7083, 0.6788, 0.4908]]}, "structure_after_r2scan": {"lattice_angstrom": [[11.361, 0.0, 0.0], [0.0, 11.361, 0.0], [0.0, 0.0, 31.303]], "sites_fractional": [["Ge", 0.0097, 0.0036, 0.4599], ["Ge", 0.2693, 0.2626, 0.4483], ["Ge", 0.9858, 0.4579, 0.4918], ["Ge", 0.2641, 0.7648, 0.4469], ["Ge", 0.4635, 0.9749, 0.4509], ["Ge", 0.7564, 0.2652, 0.4636], ["Ge", 0.4863, 0.4788, 0.456], ["Ge", 0.7757, 0.7479, 0.4496], ["Ge", 0.1072, 0.388, 0.4127], ["Ge", 0.372, 0.1192, 0.4019], ["Ge", 0.1202, 0.8795, 0.4079], ["Ge", 0.3788, 0.6211, 0.4086], ["Ge", 0.6325, 0.3774, 0.4113], ["Ge", 0.8641, 0.1148, 0.4166], ["Ge", 0.6241, 0.8686, 0.4093], ["Ge", 0.8991, 0.6083, 0.4078], ["Ge", 0.9937, 0.2465, 0.3677], ["Ge", 0.2437, 0.9968, 0.3607], ["Ge", 0.9996, 0.7493, 0.3627], ["Ge", 0.2459, 0.4957, 0.365], ["Ge", 0.5054, 0.253, 0.364], ["Ge", 0.7458, 0.9994, 0.365], ["Ge", 0.501, 0.7467, 0.3632], ["Ge", 0.7549, 0.5028, 0.3639], ["Ge", 0.125, 0.125, 0.3176], ["Ge", 0.375, 0.375, 0.3176], ["Ge", 0.125, 0.625, 0.3176], ["Ge", 0.375, 0.875, 0.3176], ["Ge", 0.625, 0.125, 0.3176], ["Ge", 0.875, 0.375, 0.3176], ["Ge", 0.625, 0.625, 0.3176], ["Ge", 0.875, 0.875, 0.3176], ["Ge", 0.0, 0.0, 0.2722], ["Ge", 0.25, 0.25, 0.2722], ["Ge", 0.0, 0.5, 0.2722], ["Ge", 0.25, 0.75, 0.2722], ["Ge", 0.5, 0.0, 0.2722], ["Ge", 0.75, 0.25, 0.2722], ["Ge", 0.5, 0.5, 0.2722], ["Ge", 0.75, 0.75, 0.2722], ["Ge", 0.125, 0.375, 0.2268], ["Ge", 0.375, 0.125, 0.2268], ["Ge", 0.125, 0.875, 0.2268], ["Ge", 0.375, 0.625, 0.2268], ["Ge", 0.625, 0.375, 0.2268], ["Ge", 0.875, 0.125, 0.2268], ["Ge", 0.625, 0.875, 0.2268], ["Ge", 0.875, 0.625, 0.2268], ["Ge", 0.0, 0.25, 0.1815], ["Ge", 0.25, 0.0, 0.1815], ["Ge", 0.0, 0.75, 0.1815], ["Ge", 0.25, 0.5, 0.1815], ["Ge", 0.5, 0.25, 0.1815], ["Ge", 0.75, 0.0, 0.1815], ["Ge", 0.5, 0.75, 0.1815], ["Ge", 0.75, 0.5, 0.1815], ["Ge", 0.125, 0.125, 0.1361], ["Ge", 0.375, 0.375, 0.1361], ["Ge", 0.125, 0.625, 0.1361], ["Ge", 0.375, 0.875, 0.1361], ["Ge", 0.625, 0.125, 0.1361], ["Ge", 0.875, 0.375, 0.1361], ["Ge", 0.625, 0.625, 0.1361], ["Ge", 0.875, 0.875, 0.1361], ["Ge", 0.9988, 0.0076, 0.09], ["Ge", 0.2551, 0.2407, 0.0898], ["Ge", 0.0013, 0.4988, 0.0898], ["Ge", 0.2495, 0.7488, 0.0921], ["Ge", 0.4995, 0.0061, 0.0896], ["Ge", 0.7452, 0.2524, 0.0886], ["Ge", 0.5019, 0.502, 0.0888], ["Ge", 0.7537, 0.7442, 0.0921], ["Ge", 0.1227, 0.3611, 0.0482], ["Ge", 0.3832, 0.1292, 0.0371], ["Ge", 0.139, 0.8872, 0.0482], ["Ge", 0.3716, 0.6274, 0.0455], ["Ge", 0.6246, 0.3796, 0.0388], ["Ge", 0.8679, 0.1277, 0.0427], ["Ge", 0.628, 0.8716, 0.0514], ["Ge", 0.8805, 0.6308, 0.043], ["Ge", 0.9839, 0.2639, 0.9988], ["Ge", 0.2894, 0.965, 0.9968], ["Ge", 0.9855, 0.7943, 0.0074], ["Ge", 0.2555, 0.4797, 0.0076], ["Ge", 0.4746, 0.2907, 0.989], ["Ge", 0.7524, 0.9795, 0.0028], ["Ge", 0.498, 0.7633, 0.0054], ["Ge", 0.7815, 0.4837, 0.9963], ["Al", 0.1385, 0.4339, 0.5719], ["O", 0.119, 0.8263, 0.7213], ["Al", 0.6799, 0.666, 0.9259], ["O", 0.9297, 0.6918, 0.6415], ["O", 0.1437, 0.9718, 0.6275], ["O", 0.8769, 0.5133, 0.8455], ["O", 0.0861, 0.0674, 0.7101], ["O", 0.0747, 0.5994, 0.7515], ["Al", 0.9769, 0.1753, 0.7032], ["Ga", 0.0703, 0.9292, 0.6772], ["Ga", 0.2376, 0.2995, 0.705], ["Al", 0.727, 0.5129, 0.6107], ["Al", 0.3081, 0.5725, 0.6682], ["Al", 0.4773, 0.1076, 0.8497], ["Al", 0.0328, 0.5764, 0.8419], ["O", 0.4961, 0.2556, 0.8339], ["O", 0.7492, 0.8408, 0.8265], ["Al", 0.564, 0.9999, 0.9178], ["Al", 0.5639, 0.6639, 0.6737], ["Al", 0.426, 0.6508, 0.8837], ["O", 0.9366, 0.3887, 0.7744], ["O", 0.6796, 0.1986, 0.6037], ["Ga", 0.3453, 0.3248, 0.6256], ["O", 0.5143, 0.2711, 0.9347], ["O", 0.9453, 0.8834, 0.5808], ["O", 0.6597, 0.4108, 0.7829], ["O", 0.4733, 0.2434, 0.6443], ["O", 0.8744, 0.8875, 0.9835], ["Al", 0.7472, 0.182, 0.8768], ["O", 0.7721, 0.554, 0.7405], ["O", 0.589, 0.6511, 0.8807], ["O", 0.3122, 0.8161, 0.6613], ["Al", 0.2195, 0.1009, 0.6124], ["Al", 0.8713, 0.8394, 0.6271], ["O", 0.6432, 0.3282, 0.6926], ["Ga", 0.737, 0.8107, 0.7679], ["O", 0.1266, 0.1035, 0.5658], ["O", 0.0697, 0.1464, 0.4713], ["O", 0.8011, 0.3941, 0.633], ["O", 0.5308, 0.0355, 0.6607], ["O", 0.8223, 0.0655, 0.5303], ["Al", 0.3041, 0.4468, 0.8357], ["O", 0.8524, 0.0645, 0.8865], ["Ga", 0.5229, 0.2074, 0.6997], ["O", 0.9728, 0.8676, 0.882], ["Al", 0.343, 0.8827, 0.8188], ["Ga", 0.928, 0.2381, 0.7997], ["Ga", 0.8522, 0.6272, 0.6932], ["Ga", 0.3972, 0.1368, 0.5324], ["Al", 0.6129, 0.8686, 0.5833], ["O", 0.0324, 0.1955, 0.9526], ["O", 0.032, 0.7162, 0.8172], ["O", 0.3194, 0.4178, 0.6743], ["Al", 0.2022, 0.6874, 0.5409], ["Ga", 0.4579, 0.6553, 0.7683], ["Al", 0.0681, 0.8571, 0.839], ["O", 0.2299, 0.2172, 0.6485], ["O", 0.6811, 0.2621, 0.5168], ["Al", 0.9743, 0.1738, 0.9015], ["O", 0.4125, 0.4874, 0.8751], ["Ga", 0.1028, 0.0298, 0.7671], ["Al", 0.2427, 0.0039, 0.897], ["Al", 0.2259, 0.5549, 0.7657], ["O", 0.4503, 0.0101, 0.8071], ["O", 0.4861, 0.2462, 0.5608], ["O", 0.7692, 0.2097, 0.8202], ["O", 0.1691, 0.5216, 0.8253], ["O", 0.3865, 0.3592, 0.458], ["O", 0.5852, 0.6896, 0.9679], ["O", 0.8789, 0.1564, 0.7475], ["Al", 0.0397, 0.4449, 0.7347], ["Al", 0.7028, 0.1295, 0.5529], ["Ga", 0.2813, 0.8036, 0.7204], ["O", 0.6062, 0.1737, 0.7575], ["Ga", 0.8091, 0.4797, 0.7913], ["O", 0.7177, 0.1124, 0.6838], ["Al", 0.7158, 0.6828, 0.5405], ["O", 0.06, 0.3084, 0.7011], ["Ga", 0.644, 0.4614, 0.7252], ["Al", 0.1179, 0.195, 0.5206], ["Al", 0.3747, 0.055, 0.7564], ["O", 0.5208, 0.4808, 0.5117], ["O", 0.0775, 0.3434, 0.5313], ["O", 0.1947, 0.683, 0.4867], ["O", 0.1958, 0.8288, 0.5658], ["O", 0.3602, 0.0857, 0.5887], ["O", 0.6653, 0.3645, 0.8681], ["O", 0.8719, 0.3612, 0.4761], ["O", 0.8982, 0.3895, 0.9832], ["O", 0.4157, 0.8783, 0.9786], ["O", 0.1023, 0.5888, 0.5644], ["O", 0.6315, 0.8814, 0.8913], ["Al", 0.1654, 0.6419, 0.9334], ["O", 0.2856, 0.4031, 0.5812], ["Al", 0.6292, 0.2717, 0.8033], ["O", 0.9512, 0.4956, 0.6904], ["O", 0.9989, 0.2691, 0.855], ["O", 0.3715, 0.1965, 0.7294], ["O", 0.1591, 0.5284, 0.9686], ["O", 0.5878, 0.46, 0.5888], ["O", 0.9154, 0.9237, 0.6703], ["O", 0.7034, 0.6031, 0.6592], ["Al", 0.6691, 0.9541, 0.6769], ["O", 0.7185, 0.8782, 0.6298], ["O", 0.2694, 0.2028, 0.5037], ["O", 0.3634, 0.3963, 0.9799], ["O", 0.798, 0.5835, 0.5696], ["O", 0.8369, 0.2731, 0.9093], ["Al", 0.7447, 0.2488, 0.651], ["O", 0.0267, 0.9452, 0.5131], ["O", 0.1339, 0.1058, 0.8796], ["O", 0.534, 0.5809, 0.7214], ["O", 0.4381, 0.7832, 0.8501], ["O", 0.4048, 0.0342, 0.8936], ["O", 0.369, 0.534, 0.793], ["O", 0.4942, 0.0659, 0.4942], ["O", 0.3019, 0.6746, 0.9141], ["O", 0.3606, 0.871, 0.4717], ["O", 0.2678, 0.3017, 0.8433], ["Ga", 0.8006, 0.4242, 0.893], ["O", 0.2125, 0.9767, 0.9496], ["Al", 0.9584, 0.7434, 0.9143], ["O", 0.7508, 0.524, 0.9385], ["O", 0.0156, 0.9125, 0.7899], ["O", 0.3418, 0.6609, 0.5651], ["Ga", 0.4794, 0.5869, 0.5801], ["Al", 0.5219, 0.1287, 0.6078], ["Al", 0.0859, 0.9441, 0.5688], ["O", 0.9021, 0.2222, 0.6578], ["O", 0.3022, 0.6322, 0.721], ["O", 0.8069, 0.7464, 0.9133], ["O", 0.6127, 0.1055, 0.8786], ["O", 0.0832, 0.1766, 0.7903], ["O", 0.6537, 0.0253, 0.9623], ["Ga", 0.3223, 0.7913, 0.6029], ["Al", 0.8654, 0.9177, 0.5295], ["O", 0.2165, 0.8901, 0.856], ["O", 0.7098, 0.9452, 0.7355], ["O", 0.0456, 0.6232, 0.8953], ["O", 0.7391, 0.8361, 0.5474], ["O", 0.3401, 0.7771, 0.7766], ["Al", 0.5998, 0.7829, 0.8454], ["O", 0.1843, 0.6257, 0.6434], ["O", 0.3795, 0.9476, 0.7168], ["Al", 0.4442, 0.9038, 0.6659], ["O", 0.4654, 0.8667, 0.6087], ["Al", 0.0195, 0.7528, 0.7599], ["O", 0.0421, 0.4385, 0.6162], ["Al", 0.1432, 0.2194, 0.841], ["Al", 0.736, 0.0998, 0.7393], ["Ga", 0.5104, 0.3582, 0.8853], ["O", 0.5645, 0.8139, 0.6865], ["Al", 0.5741, 0.3618, 0.5431], ["O", 0.8611, 0.8576, 0.4746], ["Al", 0.9489, 0.3739, 0.6533], ["O", 0.1935, 0.4102, 0.7479], ["O", 0.8714, 0.749, 0.7388], ["Ga", 0.804, 0.9049, 0.8788], ["O", 0.5962, 0.7315, 0.7885], ["O", 0.5939, 0.0241, 0.5705], ["Al", 0.0497, 0.6002, 0.6208], ["O", 0.0565, 0.7487, 0.958], ["O", 0.5854, 0.7054, 0.5708], ["O", 0.4461, 0.6102, 0.6412], ["O", 0.2515, 0.001, 0.784], ["O", 0.7022, 0.6577, 0.486]]}, "definitions": "The barrier for holes is the channel's valence edge less the insulator's, and that for electrons is the insulator's conduction edge less the channel's. By our own rule, the glass's valence edge passes over one filled level for every 20 anions, which in oxides usually puts it 0.2 to 0.7 eV under the highest, and with nitrogen can put it further. Its conduction edge passes over up to as many empty levels that are spread over fewer than ten atoms.", "run_times": ["r²SCAN and HSE06 on the channel's crystal in our DFT code (8 atoms): 44 s on 16 vCPUs (Intel Xeon).", "melt, quench and vibrations of the glass with PET-MAD, 6 runs (125 atoms): 1,809 to 3,033 s each on 4 vCPUs (AMD EPYC, Intel Xeon).", "r²SCAN relaxation of the glass in our DFT code, 6 runs (125 atoms): 130 to 569 s each on 16 vCPUs (AMD EPYC).", "levels of the glass in our DFT code, once with HSE06 and twice with dielectric-dependent PBE0, 6 runs (125 atoms): 205 to 572 s each on 16 vCPUs (AMD EPYC, Intel Xeon).", "melt and quench of the insulator on the channel with PET-MAD, 10 runs (254 atoms): 967 to 1,960 s each on 16 vCPUs (AMD EPYC, Intel Xeon).", "r²SCAN relaxation of the stack in our DFT code, 10 runs (254 atoms): 199 to 619 s each on 16 vCPUs (AMD EPYC, Intel Xeon)."]}